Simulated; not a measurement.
{"formula": "AuSe", "space_group": "C2/m", "property": "a structure, formation energy and energy above competing phases from up to four learned potentials", "method": {"name": "a look by learned potentials, starting from the crystal as relaxed in r²SCAN+rVV10", "program": "UPET 0.3.1; MACE 0.3.16; ASE 3.30", "run_in": "the learned potential PET-MAD", "as_run": ["Learned potentials relaxed the crystal again, with its symmetry kept, so the structure and all values here come from their relaxations and not from DFT's. They give no moments and no gap. This is PET-MAD's structure."], "in_general": "Up to four learned potentials, and not DFT, relax the crystal, its elements and its likeliest competing phases: PET-MAD 1.6 and PET-OMATPES, which learned r²SCAN, and PET-OMat and MACE-MPA-0, which learned PBE. The first that suits it gives the values. None has dispersion or tells magnetic orders apart. For nine in ten dense, nonmagnetic crystals, volume was within 1% of r²SCAN's, and energy above competing phases within 25 meV per atom. ASE relaxes each structure, and our own scripts compare their energies. A gas is taken as a solid, with a fixed correction to r²SCAN's gas in the potentials that learned that functional.", "caveats": ["This crystal's bonds form no network in three dimensions. If its parts are held together only weakly, the volume can be far off, since the energy then changes little with the gaps between them and no potential has dispersion.", "Another known form has the same space group, so a measurement may be of that."]}, "notes": ["potential | learned from | space group | volume (Å³ per atom) | formation energy (eV per atom) | height above the lowest mixture (meV per atom) | height above the formula's lowest other listed structure (meV per atom)", "This crystal's bonds form no network in three dimensions. If its parts are held together only weakly, the volume can be far off, since the energy then changes little with the gaps between them and no potential has dispersion.", "Fixed settings of the potentials' relaxations of a crystal and its competing phases, unless a run says otherwise: BFGS moves the atoms and the cell together, in steps of up to 0.15 Å, until the forces are under 0.003 eV/Å or ten energies in a row lie within 0.04 meV per atom. It stops after 300 steps, or fewer in a cell of over 20 atoms, and has then settled only if its energy moved by under 2 meV per atom in the last fifth of those steps."], "values": {"volume_in_a_learned_potential_at_its_own_relaxed_structure_in_Å³_per_atom": 24.23, "formation_energy_in_a_learned_potential_at_its_own_relaxed_structures_in_eV_per_atom": -0.111, "energy_above_competing_phases_in_a_learned_potential_at_its_own_relaxed_structures_in_meV_per_atom": 13}, "structure": {"cell": {"a": 8.332, "b": 3.685, "c": 6.345, "beta": 105.82}, "sites": [["Au", "2a", 0, 0, 0], ["Au", "2d", 0, 0.5, 0.5], ["Se", "4i", 0.1594, 0, 0.7312]], "relaxed_in": "r²SCAN+rVV10", "starting_structure": "a measured one from the Crystallography Open Database"}, "notes_on_the_results": {"notes": ["Learned potentials relaxed the crystal again, with its symmetry kept, so the structure and all values here come from their relaxations and not from DFT's. They give no moments and no gap. This is PET-MAD's structure.", "Relaxed AuSe: space group C2/m, 4 atoms in the primitive cell, 24.23 Å³ per atom, 9.45 g/cm³", "{\"group\": \"C2/m\", \"cell\": {\"a\": 8.379, \"b\": 3.742, \"c\": 6.415, \"beta\": 105.5}, \"sites\": [[\"Au\", \"2a\", 0, 0, 0], [\"Au\", \"2d\", 0, 0.5, 0.5], [\"Se\", \"4i\", 0.1551, 0, 0.7272]]}", "Neighbours: Au1 has 2 Se at 2.44 Å (180° apart) [4 more Se at 3.49 Å]. Au2 has 4 Se at 2.51 Å [AuSe₄ square, angles 84 to 96°]. Se has 3 Au (1 at 2.44 and 2 at 2.51 Å). The shortest Au–Au distance is 3.71 Å.", "The strongest bonds, judged by their lengths, form layers, and the shortest contact between those is Au–Se at 3.49 Å.", "PET-MAD | r²SCAN | C2/m | 24.23 | −0.111 | −67 | 13", "PET-OMATPES | r²SCAN | C2/m | 24.82 | −0.129 | −92 | 9", "PET-OMat | PBE | C2/m | 31.72 | −0.127 | −94 | 2", "MACE-MPA-0 | PBE | C2/m | 26.00 | −0.115 | −69 | −3", "Each potential's energies are on its own scale. It relaxed the elements too, and the listed phases that were likeliest to compete: 4 compounds of other formulas and one other structure of this formula. In PET-MAD the energy above these competing phases is 13 meV per atom, which is the height above the lowest other listed structure.", "In PET-MAD, PET-OMATPES and PET-OMat, the lowest mixture is 75% AuSe₂ (structure by analogy, space group Pma2) and 25% elemental Au (space group Fm-3m), by atoms. In MACE-MPA-0, it is 75% AuSe₂ (structure by analogy, space group Pnnm) and 25% elemental Au (space group Fm-3m), by atoms. In each potential, the formula's lowest other listed structure is AuSe (from the Materials Project, space group C2/m).", "Relaxing the crystal took 13 steps in PET-MAD, 26 steps in PET-OMATPES (from PET-MAD's result), 55 steps in PET-OMat and 25 steps in MACE-MPA-0."]}, "run_times": {"this_calculation": ["The learned potentials MACE-MPA-0, PET-MAD, PET-OMat and PET-OMATPES, relaxation in each, 10 runs: from 18 s (4 atoms) to 46 s (24 atoms) on 4 vCPUs (AMD EPYC), summing to 5.7 min."]}}